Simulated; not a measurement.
{"formula": "Ca2AlNbO6", "space_group": "P2_1/c", "property": "relaxed structure and ground state", "method": {"name": "r²SCAN0", "program": "dft", "in_general": "The crystal is relaxed with density functional theory in a plane-wave PAW code, using r²SCAN0, a hybrid of r²SCAN with a quarter of exact exchange, with spin. DFT starts from a learned potential's guess (PET-MAD or PET-OMat) where that lies near the starting structure, and from the starting structure too where the guess goes far. A few collinear magnetic orders are tried wherever a moment survives, and the relaxation keeps the starting symmetry unless such an order lowers it. All this is at 0 K, for perfectly ordered crystals, without zero-point energy, spin–orbit coupling, a Hubbard U or long-range dispersion forces. Here r²SCAN relaxes each crystal first and searches its magnetic orders. r²SCAN0 then relaxes it again on a coarser k-mesh, and its energy is corrected to the usual mesh by the change that r²SCAN shows between the two. In HSE06, where we tested it, that leaves an error of about 2 meV per atom in an insulator, and up to 20 in a metal. Where both functionals give a crystal no moments and a gap of over 0.15 eV, and r²SCAN shows that the coarser mesh displaces its structure, that is corrected in the same way."}, "values": {"volume_Å3_per_atom": 10.88, "density_g_per_cm3": 4.52, "formation_energy_eV_per_atom": -3.324, "band_gap_eV": 6.3, "least_direct_gap_eV": 6.37, "magnetic_order": "none"}, "structure": {"cell": {"a": 5.333, "b": 5.392, "c": 9.248, "beta": 125.09}, "sites": [["Ca", "4e", 0.2417, 0.0352, 0.749], ["Al", "2a", 0, 0, 0], ["Nb", "2d", 0.5, 0, 0.5], ["O", "4e", 0.1724, 0.2177, 0.4636], ["O", "4e", 0.2456, 0.7098, 0.4631], ["O", "4e", 0.3156, 0.0157, 0.2454]], "relaxed_in": "r²SCAN0", "starting_structure": "a calculated one from the Open Quantum Materials Database", "before_relaxation": {"space_group": "P2_1/c", "cell": {"a": 5.363, "b": 5.446, "c": 9.312, "beta": 125.04}, "sites": [["Ca", "4e", 0.2407, 0.04, 0.7487], ["Al", "2a", 0, 0, 0], ["Nb", "2d", 0.5, 0, 0.5], ["O", "4e", 0.1633, 0.2154, 0.4607], ["O", "4e", 0.2447, 0.7045, 0.4599], ["O", "4e", 0.3197, 0.019, 0.2435]]}}, "notes_on_the_results": {"notes": ["Relaxed Ca₂AlNbO₆: space group P2_1/c, 20 atoms in the primitive cell, 10.88 Å³ per atom, 4.52 g/cm³", "Neighbours: Ca has 10 O (8 at 2.35 to 2.66 and 2 at 3.00 to 3.01 Å) [2 more O at 3.18 to 3.20 Å]. Al has 6 O (4 at 1.90 and 2 at 1.91 Å) [AlO₆ octahedron]. Nb has 6 O (2 at 1.96 and 4 at 1.97 Å) [NbO₆ octahedron]. O1 has 1 Al at 1.91 Å, 1 Nb at 1.97 Å (Al–O–Nb 157°) and 3 Ca (1 at 2.37, 1 at 2.59 and 1 at 2.64 Å). O2 has 1 Al at 1.90 Å, 1 Nb at 1.97 Å (Al–O–Nb 157°) and 3 Ca (1 at 2.37, 1 at 2.58 and 1 at 2.66 Å). O3 has 1 Al at 1.90 Å, 1 Nb at 1.96 Å (Al–O–Nb 157°) and 4 Ca (2 at 2.35 to 2.46 and 2 at 3.00 to 3.01 Å). The shortest Ca–Al distance is 3.14 Å, Ca–Nb 3.15 Å, Ca–Ca 3.74 Å and Al–Nb 3.78 Å.", "Formation energy: −3.324 eV per atom, from fcc Ca (space group Fm-3m), fcc Al (space group Fm-3m), bcc Nb (space group Im-3m) and O₂ molecules.", "Magnetism: no moments.", "r²SCAN had relaxed the crystal to 11.06 Å³ per atom.", "Band gap (r²SCAN0): 6.30 eV, indirect, from a point near k = (0.4, 0.39, −0.4) to Γ. The least direct gap is 6.37 eV, at Γ. On this structure r²SCAN's gap is 4.13 eV, and its least direct gap is 4.17 eV. Here k is in the reciprocal axes of the conventional cell."]}, "run_times": {"this_calculation": ["r²SCAN single point, 2 runs (20 atoms): 7 s (18 k-points) and 41 s (36 k-points, spin-polarised) on 4 vCPUs (Intel Xeon).", "r²SCAN single point, 2 runs (20 atoms, 200 k-points): 5 s each on 16 vCPUs (AMD EPYC).", "r²SCAN relaxation (20 atoms, 36 k-points, 6 steps): 9 s on 16 vCPUs (AMD EPYC).", "r²SCAN0 relaxation (20 atoms, 18 k-points, 5 steps): 87 s on 16 vCPUs (AMD EPYC).", "r²SCAN single point with band energies (20 atoms, 48 k-points, bands at 97 k-points): 11 s on 16 vCPUs (Intel Xeon).", "r²SCAN single point with band energies (20 atoms, 48 k-points, bands at 32 k-points): 21 s on 4 vCPUs (Intel Xeon).", "r²SCAN0 single point with band energies (20 atoms, 24 k-points, bands at 3 k-points): 54 s on 16 vCPUs (Intel Xeon).", "Together these used 50 vCPU-minutes."]}}